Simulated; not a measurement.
{"formula": "GaSb", "space_group": "F-43m", "property": "a dopant's or impurity's charge states, levels and formation energy", "of": {"defect": "Mo on Ga's site"}, "series": ["Guests on Ga's site in GaSb (F-43m)", "Mo on Ga's site in different crystals"], "results": {"r²SCAN+rVV10": {"method": {"name": "r²SCAN+rVV10 supercell at one k-point, searched from several starting structures in PBEsol, corrected for its size, and set against HSE06's band edges, with the energies of the states that are stable or nearly so from a larger supercell of 128 atoms at four k-points", "program": "VASP 6.6.1 for the supercells and the alignment of the band edges, and our DFT code for the host's permittivities, gap in HSE06 and competing phases, with our own scripts for the search, the relaxations and the size correction", "known_error": "As it's run here, against 33 measured levels of 4d and 5d metals on a site (21 in Si or Ge), this method was 0.18 eV off on average, or 14% of the gap (35% at worst), and mostly too high, where guessing mid-gap is 26% off. Any that it didn't find in the gap (5) count as at its edge. That passed our mark. The tests of the method as it's run here weren't blind: the calculation, and our rules for which values count, were refined after results on those cases had been seen, though nothing was fitted to them. Formation energies were checked only for 8 interstitial 3d metals in Si, and were 0.43 eV (16%) from measured ones on average, and mostly too low.", "formation_energies": "They are VASP's, all lowered by 0.01 eV, which is our DFT code's difference from it on single points at a charge of 0, each with its own elements. That is because VASP's PAW files here are lighter."}, "values": {"host_band_gap_in_HSE06_eV": 0.88, "stable_charges": [1, 0, -1], "transition_levels": [{"charges": "+1/0", "above_valence_band_eV": 0.44, "below_conduction_band_eV": 0.44}, {"charges": "0/-1", "above_valence_band_eV": 0.71, "below_conduction_band_eV": 0.17}], "formation_energy_with_fermi_level_at_valence_band_top_eV": {"+1": 2.3, "0": 2.74, "-1": 3.45, "-2": 4.68, "-3": 6.12}, "formation_energy_with_fermi_level_in_mid_gap_eV": 2.74, "growth_for_these_energies": {"favours_the_defect": "most", "chemical_potentials_from_elements_at_0_K_eV": {"Mo": -0.13, "Ga": -0.42}, "in_equilibrium_with": ["elemental Sb", "solid Mo₃Ga from the Materials Project"]}, "unpaired_electrons": {"+1": 2, "0": 3, "-1": null}}, "bader_charges": {"method": "Bader's partition of r²SCAN+rVV10's density in our DFT code, on VASP's structures and spins, in units of e. They are usually much smaller than formal charges.", "by_the_cell's_charge": {"+1": {"guest": 0.59, "atom_that_it_replaces": 0.37, "nearest_neighbours": [{"element": "Sb", "count": 4, "mean_charge": -0.39, "in_the_perfect_crystal": -0.37}]}, "0": {"guest": 0.54, "atom_that_it_replaces": 0.37, "nearest_neighbours": [{"element": "Sb", "count": 4, "mean_charge": -0.42, "in_the_perfect_crystal": -0.37}]}, "−1": {"guest": 0.39, "atom_that_it_replaces": 0.37, "nearest_neighbours": [{"element": "Sb", "count": 4, "mean_charge": -0.39, "in_the_perfect_crystal": -0.37}]}}}, "second_code": {"method": "Our DFT code repeated the stable states in r²SCAN+rVV10 as single points on VASP's structures and spins, with its own PAW files and its own energies of the elements. It then searched each for a lower electronic state, with the spin free and the atoms held. The structures, the band edges, any change in a larger supercell and any hydrogen-like estimate are taken from the first calculation, so those aren't checked.", "levels_above_valence_band": {"(+1/0)": {"VASP_eV": 0.44, "dft_eV": 0.44, "difference_as_percent_of_the_gap": 0.5}, "(0/−1)": {"VASP_eV": 0.71, "dft_eV": 0.74, "difference_as_percent_of_the_gap": 3.5}}, "formation_energy_from_the_elements_in_mid_gap": {"VASP_eV": 3.03, "dft_eV": 3.03, "difference_as_percent": -0.2}, "search_by_charge": {"+1": "It found no state more than 0.05 eV lower.", "0": "It found no state more than 0.05 eV lower.", "−1": "It found no state more than 0.05 eV lower."}}}, "HSE06": {"method": {"name": "HSE06 supercell at one k-point, with the atoms relaxed from where r²SCAN+rVV10 left them after a search in PBEsol, and also from where the other hybrid did, and corrected for its size, with r²SCAN+rVV10's changes of energy in a larger supercell of 128 atoms at four k-points", "program": "Our DFT code, after the semilocal runs in VASP 6.6.1, with our own scripts for the search, the relaxations and the size correction", "known_error": "As it's run here, against 33 measured levels of 4d and 5d metals on a site (21 in Si or Ge), this method was 0.12 eV off on average, or 10% of the gap (32% at worst), and mostly too high, where guessing mid-gap is 26% off. Any that it didn't find in the gap (6) count as at its edge. That passed our mark. The tests of the method as it's run here weren't blind: the calculation, and our rules for which values count, were refined after results on those cases had been seen, though nothing was fitted to them."}, "values": {"host_band_gap_eV": 0.88, "stable_charges": [1, 0, -1], "transition_levels": [{"charges": "+1/0", "above_valence_band_eV": 0.3, "below_conduction_band_eV": 0.58}, {"charges": "0/-1", "above_valence_band_eV": 0.76, "below_conduction_band_eV": 0.12}], "capture_of_a_carrier": {"check_of_the_relaxation_energy": {"method": "r²SCAN+rVV10 in VASP, on its own structures, corrected for each cell's size", "in_the_first_supercell_at_one_k_point_eV": 0.17, "in_128_atoms_with_four_k_points_eV": 0.05, "note": "If the defect's level is nearly degenerate, those four can hide a real Jahn–Teller distortion, and that cell's value may itself be too low."}, "doubt": "In r²SCAN+rVV10 a larger supercell with four k-points makes the relaxation energy 71% lower. If the defect's level is nearly degenerate, those four can hide a real Jahn–Teller distortion, and that cell's value may itself be too low. Neither cell's value is known to be right. This capture's own is the first cell's, so it and the distance, Huang–Rhys factor, barrier and emission that go with it can't be trusted. The zero-phonon line doesn't depend on it.", "charge_before": 1, "captures": "electron", "zero_phonon_line_eV": 0.58, "relaxation_energy_eV": 0.16, "mean_phonon_energy_meV": 15, "huang_rhys_factor": null, "classical_barrier_to_nonradiative_capture_eV": null, "emission_peak_if_radiative_eV": null, "emission_width_at_300_K_eV": null}}}, "DD-RSH-CAM": {"method": {"name": "DD-RSH-CAM supercell at one k-point, with the atoms relaxed from where r²SCAN+rVV10 left them after a search in PBEsol, and also from where the other hybrid did, and corrected for its size, with r²SCAN+rVV10's changes of energy in a larger supercell of 128 atoms at four k-points", "program": "Our DFT code, after the semilocal runs in VASP 6.6.1, with our own scripts for the search, the relaxations and the size correction", "known_error": "As it's run here, against 31 measured levels of 4d and 5d metals on a site (21 in Si or Ge), this method was 0.17 eV off on average, or 13% of the gap (32% at worst), and mostly too high, where guessing mid-gap is 25% off. Any that it didn't find in the gap (6) count as at its edge. That passed our mark. It gave no value for 2 more. The tests of the method as it's run here weren't blind: the calculation, and our rules for which values count, were refined after results on those cases had been seen, though nothing was fitted to them."}, "values": {"host_band_gap_eV": 1.01, "stable_charges": [1, 0, -1], "transition_levels": [{"charges": "+1/0", "above_valence_band_eV": 0.29, "below_conduction_band_eV": 0.73}, {"charges": "0/-1", "above_valence_band_eV": 0.74, "below_conduction_band_eV": 0.27}]}}}, "formation_energy_from_the_elements_in_mid_gap": {"about": "The guest comes from its element at 0 K, and any atom that it replaces returns to its own, so no compound limits their chemical potentials. The Fermi level is in the middle of HSE06's gap, and each method has its own lowest charge there. The elements have r²SCAN's structures and magnetic orders in each method, but for weak moments and moves worth under 0.05 eV, and any change that r²SCAN found in a larger supercell is added in each, unless the notes on HSE06 say otherwise. Unless it's noted otherwise, the r²SCAN and rev-vdW-DF2 values are VASP's, shifted by our DFT code's difference from it on single points in r²SCAN. The HSE06 value comes from the same code and supercells as its levels, with no dispersion forces. The rev-vdW-DF2 value comes from single points in VASP on r²SCAN's structures and spins, at each charge within 0.5 eV of the lowest in r²SCAN. HSE06's and rev-vdW-DF2's formation energies haven't been checked against measurements. The charge in mid-gap is 0 in r²SCAN+rVV10, 0 in HSE06, −1 in rev-vdW-DF2. HSE06's value rests on elemental Mo, and a hybrid is poorly suited to a metal with partly filled d bands.", "r²SCAN+rVV10": {"program": "VASP, shifted towards our DFT code", "charge": 0, "energy_eV": 3.03}, "HSE06": {"program": "our DFT code", "charge": 0, "energy_eV": 3.04, "by_charge_with_fermi_level_at_valence_band_top_eV": {"+1": 2.74, "0": 3.04, "−1": 3.8}}, "rev-vdW-DF2": {"program": "VASP, shifted towards our DFT code", "charge": -1, "energy_eV": 3.24}, "agreement": {"on_the_sign": "they agree", "spread_eV": 0.21, "spread_as_percent_of_the_mean_size": 7}}, "explaining_quantities": {"about": "These are for the first supercell, and the charges that came out stable, except those whose energy is only an estimate. Each functional relaxes from the last one's structure, and stops once it's predicted to gain under 8 meV more (16 in r²SCAN, after its first step), so distances may be a few hundredths of an Å off its own minimum, or still the last one's. One k-point can split bonds that should be equal, by as much as 6% for a soft centre in a narrow gap, and so a splitting of that size doesn't show a real distortion. A guest's move off its site may be false too. Orbitals are Kohn–Sham ones at the supercell's one k-point, which misses the band edges, and count from that functional's own valence-band top with no correction for the cell's charge, so they aren't transition levels. The nearest atoms needn't all be bonded.", "host_band_edges_on_r²SCAN+rVV10's_structure_with_the_mean_potentials_aligned": {"r²SCAN+rVV10": {"valence_band_top_eV": 0.0, "conduction_band_bottom_eV": 0.5}, "HSE06": {"valence_band_top_eV": -0.2, "conduction_band_bottom_eV": 0.67}}, "host_static_permittivity_in_r²SCAN_principal_values": [16.3, 16.3, 16.3], "r²SCAN+rVV10": {"moments_and_shares": "within VASP's atomic spheres", "nearest_atoms_of_the_replaced_atom_Å": {"Sb": [2.64, 2.64, 2.64, 2.64]}, "by_charge": {"+1": {"nearest_atoms_Å": {"Sb": [2.68, 2.68, 2.69, 2.69]}, "guest_off_its_site_Å": 0.16, "largest_move_of_a_host_atom_Å": 0.13, "the_cell's_moment_μB": 2, "moment_on_the_guest_μB": 1.9, "highest_filled_orbital": {"eV": -0.3, "percent_on_the_guest": 7}, "lowest_empty_orbital": {"eV": 0.37, "percent_on_the_guest": 52}}, "0": {"nearest_atoms_Å": {"Sb": [2.68, 2.69, 2.69, 2.69]}, "guest_off_its_site_Å": 0.04, "largest_move_of_a_host_atom_Å": 0.11, "the_cell's_moment_μB": 3, "moment_on_the_guest_μB": 2.35, "highest_filled_orbital": {"eV": 0.06, "percent_on_the_guest": 50}, "lowest_empty_orbital": {"eV": 0.7, "percent_on_the_guest": 50}}, "-1": {"is_settled": false, "nearest_atoms_Å": {"Sb": [2.6, 2.6, 2.63, 2.63]}, "guest_off_its_site_Å": 0.03, "largest_move_of_a_host_atom_Å": 0.05, "the_cell's_moment_μB": 0, "highest_filled_orbital": {"eV": 0.24, "percent_on_the_guest": 72}, "lowest_empty_orbital": {"eV": 0.89, "percent_on_the_guest": 41}}}}, "HSE06": {"moments_and_shares": "Hirshfeld's and Voronoi's, in our DFT code", "nearest_atoms_of_the_replaced_atom_Å": {"Sb": [2.64, 2.64, 2.64, 2.64]}, "by_charge": {"+1": {"nearest_atoms_Å": {"Sb": [2.66, 2.66, 2.67, 2.67]}, "guest_off_its_site_Å": 0.16, "largest_move_of_a_host_atom_Å": 0.1, "the_cell's_moment_μB": 2, "moment_on_the_guest_μB": 1.99, "highest_filled_orbital": {"eV": -0.36, "percent_on_the_guest": 4}, "lowest_empty_orbital": {"eV": 0.64, "percent_on_the_guest": 37}}, "0": {"nearest_atoms_Å": {"Sb": [2.66, 2.67, 2.68, 2.68]}, "guest_off_its_site_Å": 0.06, "largest_move_of_a_host_atom_Å": 0.12, "the_cell's_moment_μB": 3, "moment_on_the_guest_μB": 2.51, "highest_filled_orbital": {"eV": -0.12, "percent_on_the_guest": 33}, "lowest_empty_orbital": {"eV": 1.01, "percent_on_the_guest": 37}}, "-1": {"nearest_atoms_Å": {"Sb": [2.6, 2.6, 2.61, 2.62]}, "guest_off_its_site_Å": 0.02, "largest_move_of_a_host_atom_Å": 0.05, "the_cell's_moment_μB": 0, "highest_filled_orbital": {"eV": 0.03, "percent_on_the_guest": 54}, "lowest_empty_orbital": {"eV": 1.31, "percent_on_the_guest": 28}}}}, "DD-RSH-CAM": {"moments_and_shares": "Hirshfeld's and Voronoi's, in our DFT code", "nearest_atoms_of_the_replaced_atom_Å": {"Sb": [2.64, 2.64, 2.64, 2.64]}, "by_charge": {"+1": {"nearest_atoms_Å": {"Sb": [2.65, 2.65, 2.66, 2.67]}, "guest_off_its_site_Å": 0.17, "largest_move_of_a_host_atom_Å": 0.11, "the_cell's_moment_μB": 2, "moment_on_the_guest_μB": 2.1, "highest_filled_orbital": {"eV": -0.33, "percent_on_the_guest": 4}, "lowest_empty_orbital": {"eV": 0.61, "percent_on_the_guest": 36}}, "0": {"nearest_atoms_Å": {"Sb": [2.66, 2.67, 2.67, 2.67]}, "guest_off_its_site_Å": 0.06, "largest_move_of_a_host_atom_Å": 0.12, "the_cell's_moment_μB": 3, "moment_on_the_guest_μB": 2.61, "highest_filled_orbital": {"eV": -0.13, "percent_on_the_guest": 30}, "lowest_empty_orbital": {"eV": 0.97, "percent_on_the_guest": 35}}, "-1": {"nearest_atoms_Å": {"Sb": [2.67, 2.67, 2.7, 2.7]}, "guest_off_its_site_Å": 0.03, "largest_move_of_a_host_atom_Å": 0.08, "the_cell's_moment_μB": 4, "moment_on_the_guest_μB": 3.11, "highest_filled_orbital": {"eV": 0.38, "percent_on_the_guest": 33}, "lowest_empty_orbital": {"eV": 1.39, "percent_on_the_guest": 36}}}}}, "structure": {"host": {"relaxed_in": "r²SCAN+rVV10", "relaxed_by": "our DFT code", "cell": {"a": 6.105}, "sites": [["Ga", "4a", 0, 0, 0], ["Sb", "4c", 0.25, 0.25, 0.25]], "starting_structure": "a calculated one from the Materials Project"}, "defect_in_r²SCAN+rVV10": {"supercell_vectors_Å": [[9.157, 0.0, -9.157], [0.0, 9.157, -9.157], [9.157, 9.157, 0.0]], "the_16_nearest_atoms_from_the_guest_by_charge_Å": {"+1": [["Sb", -1.59, -1.43, 1.62], ["Sb", 1.63, -1.43, -1.59], ["Sb", 1.49, 1.67, 1.48], ["Sb", -1.48, 1.69, -1.47], ["Ga", -0.01, -2.92, -3.08], ["Ga", -3.08, -2.92, -0.02], ["Ga", 0.05, -2.92, 3.11], ["Ga", 3.11, -2.92, 0.05], ["Ga", -3.04, 0.18, -3.04], ["Ga", 3.07, 0.18, 3.06], ["Ga", -3.07, 0.22, 3.1], ["Ga", 3.11, 0.22, -3.07], ["Ga", 0.05, 3.23, -3.04], ["Ga", -3.04, 3.23, 0.06], ["Ga", -0.01, 3.22, 3.06], ["Ga", 3.07, 3.22, -0.02]], "0": [["Sb", -1.6, 1.43, -1.6], ["Sb", 1.53, -1.57, -1.55], ["Sb", 1.59, 1.45, 1.6], ["Sb", -1.55, -1.57, 1.53], ["Ga", 3.05, 3.0, 0.01], ["Ga", -3.06, 3.0, -0.01], ["Ga", -0.02, 3.0, -3.06], ["Ga", 0.01, 3.01, 3.06], ["Ga", 3.06, -0.01, -3.07], ["Ga", -3.07, -0.01, 3.06], ["Ga", 3.06, -3.09, 0.01], ["Ga", 0.0, -3.09, 3.06], ["Ga", -3.08, -3.09, -0.01], ["Ga", -0.01, -3.09, -3.08], ["Ga", 3.1, -0.05, 3.11], ["Ga", -3.12, -0.05, -3.12]], "-1, not settled": [["Sb", -1.51, -1.5, 1.49], ["Sb", 1.5, -1.5, -1.51], ["Sb", -1.51, 1.53, -1.51], ["Sb", 1.51, 1.55, 1.51], ["Ga", -0.02, -3.03, 3.04], ["Ga", 3.04, -3.03, -0.02], ["Ga", -3.06, 0.01, 3.02], ["Ga", 3.03, 0.01, -3.06], ["Ga", -3.06, -3.03, 0.0], ["Ga", 0.0, -3.03, -3.06], ["Ga", 3.05, 0.05, 3.05], ["Ga", -3.06, 0.05, -3.06], ["Ga", 0.0, 3.08, 3.04], ["Ga", 3.04, 3.08, -0.01], ["Ga", -3.06, 3.07, -0.02], ["Ga", -0.03, 3.08, -3.06]]}}}, "notes": {"on all the methods": ["Charges from +3 to −3 were calculated, in a supercell of 54 atoms whose images lie 12.9 Å apart. There, at one mean-value k-point, away from Γ, VASP relaxed 47 defect structures with PBEsol, and then, with r²SCAN+rVV10, the best at each charge that the defect held. A relaxation stops, often at its first step in the second functional, once it is predicted to gain under 4 meV more in the first or 8 meV in the second (16 after its first step), and that gain is counted. One that runs out of steps may have up to 50 meV left. The size correction (after Kumagai and Oba) uses a static permittivity of 16.3. Across a direct gap of only 0.53 eV that permittivity may be too large, and so the correction too small. Of the structures in PBEsol, 16 began from random distortions, at charges of +1, 0, −1 and −2. Where PBEsol left other forms near the best there, the lowest few were relaxed in r²SCAN+rVV10 too. That stage found no clearly lower state that is counted. At the end the best structure was also tried with the net moment that a hybrid had found in a first pass: 4 μB at −1. That one was relaxed in r²SCAN+rVV10 in the first supercell and, if it was sound there, in the larger one, which decides. At −1 it gave no clearly lower state that is counted in r²SCAN+rVV10.", "Only the nearest neighbours are listed, so longer bonds may be left out.", "Every value leaves out spin–orbit coupling, which in r²SCAN+rVV10 narrows the host's gap by 0.22 eV (42%).", "The host was relaxed with its symmetry kept. On a coarser k-mesh that both codes took, VASP's gap with the supercell's PAW files differs from our DFT code's in HSE06 by +0.007 eV (+0.8%), and in DD-RSH-CAM by +0.060 eV (+5.9%). The conduction-band bottom is set by our DFT code's gap, so depths below it from VASP's cells would change by as much against VASP's own.", "DD-RSH-CAM's share of exact exchange comes from the electronic permittivity in r²SCAN, and wasn't made self-consistent. Fitted to the screening in the random-phase approximation on r²SCAN's bands, its inverse range is 1.16 Å⁻¹.", "The search can still miss a lower structure. In 91 settled defects of a random sample, twelve further random starting structures at each charge that they held lowered the least energy at some Fermi level by over 0.1 eV in 11, in r²SCAN's first supercell. The median of those falls was 0.4 eV (17% of the gap), and the largest 1.9 eV. Counting unstable charges too, 27 of 424 states fell by over 0.1 eV. This record's values include no such further random structures.", "To scale any error here, 0.1 eV is 11% of this crystal's gap in HSE06. The tests and other runs of ours that the methods' notes cite mostly used earlier builds of the programs."], "on r²SCAN+rVV10": ["Aligned by the mean electrostatic potential, HSE06's valence-band top lies 0.20 eV below r²SCAN+rVV10's, and its conduction-band bottom 0.18 eV above r²SCAN+rVV10's, whose gap is 0.50 eV with the supercell's settings. Unless it is said below, a deep level stays put while those edges move, so its depth changes by that edge's shift.", "With r²SCAN+rVV10, VASP also relaxed the states that are stable or nearly so in a larger supercell, of 128 atoms whose images lie 17.3 Å apart, and corrected them likewise. That changed their energies by +0.05 eV at +1, +0.17 eV at 0, +0.02 eV at −1 and +0.09 eV at −2. In that cell they and the perfect crystal were last relaxed with four k-points in place of one, which by itself changed their energies by up to 0.09 eV. But at −2 the run with four can't be used, as it didn't finish, moved the far atoms too or brought one of the defect's levels into a band. So the energy there is less sure, and takes that change from the nearest charge that has its own. The results include those changes, while the structures and the relaxation that follows a capture are the first cell's. Any other charge takes the change of the nearest one that was repeated. Counting from the valence-band top, the first cell alone gave (+1/0) at 0.31 eV; (0/−1) at 0.86 eV. A still larger cell might move (+1/0), (0/−1) and the formation energy by up to as much again, either way.", "At a charge of +1, with two unpaired electrons and 83% of the atoms' spin on one Mo, it has 4 Sb at 2.69 Å, where Ga had 4 Sb at 2.64 Å. At a charge of 0, with three unpaired electrons and 83% of the atoms' spin on one Mo, it has 4 Sb at 2.68 Å, where Ga had 4 Sb at 2.64 Å. At a charge of −1, it has 4 Sb at 2.60 to 2.63 Å, where Ga had 4 Sb at 2.64 Å.", "At a charge of +1 the defect can capture an electron from the conduction-band bottom, which frees 0.44 eV. The atoms then move, by 4.2 amu^½ Å in mass-weighted distance, and give 0.17 eV to phonons. By the forces that set off that motion, the phonons' mean energy is 16 meV. Any error in HSE06's gap passes into these energies. This isn't the light of a transition within Mo's own d or f shells, which wasn't calculated. In our tests of an earlier version of this method in GaN, emission peaks were 0.15 to 0.9 eV too low, or 4 to 26% of its gap. In r²SCAN+rVV10 a larger supercell with four k-points makes the relaxation energy 71% lower. If the defect's level is nearly degenerate, those four can hide a real Jahn–Teller distortion, and that cell's value may itself be too low. Neither cell's value is known to be right. This capture's own is the first cell's, so it and the distance, Huang–Rhys factor, barrier and emission that go with it can't be trusted. The zero-phonon line doesn't depend on it.", "Where Mo has a partly filled d or f shell, its levels are less sure, since r²SCAN misplaces such a shell. The spin isn't settled, since in the first supercell, with two unpaired electrons the charge of −1 lies only about 0.03 eV higher than with none.", "No formation energy is given at a charge of +3, where the spin that lay lowest in PBEsol had some of its charge in a band, so that the one that was kept may be an excited state.", "At a charge of −2 and −3, where it isn't stable, the last carriers may be the band's own, which only so small a cell holds near the defect. The level (0/−1) lies inside r²SCAN's own conduction band, and would leave the gap if it moved with that edge to HSE06's.", "The chemical potentials rest on energies at 0 K in r²SCAN+rVV10, by our DFT code, of the elements, the host and any competing phases, each relaxed within its symmetry and searched for lower magnetic states in small cells. Those phases were picked from lists of known and predicted crystals by earlier calculations and learned potentials' estimates, so one may have been missed. Unmeasured cells that seem to be only the host with a little of the guest weren't counted."], "on HSE06": ["Our DFT code then relaxed the perfect cell and eleven of the defect's structures in HSE06, on the same lattice but without dispersion forces. The perfect cell's atoms hardly moved. The valence-band top is the perfect cell's highest level, moved by HSE06's step from its k-point to the true top, and the gap of 0.9 eV is HSE06's by our DFT code.", "At each structure's end our DFT code searched for a lower electronic state, with the net spin free. The atoms were held in that search, so it can miss a state that is lower only once they have moved. For the states that count it found none more than 0.03 eV lower.", "At a charge of −1 the defect was also relaxed from the structure and spin that it has in DD-RSH-CAM, which gave a lower state than it had until then.", "With r²SCAN+rVV10, VASP also relaxed the states that are stable or nearly so in a larger supercell, of 128 atoms whose images lie 17.3 Å apart, and corrected them likewise. That changed their energies by +0.05 eV at +1, +0.17 eV at 0, +0.02 eV at −1 and +0.09 eV at −2. In that cell they and the perfect crystal were last relaxed with four k-points in place of one, which by itself changed their energies by up to 0.09 eV. But at −2 the run with four can't be used, as it didn't finish, moved the far atoms too or brought one of the defect's levels into a band. So the energy there is less sure, and takes that change from the nearest charge that has its own. HSE06 wasn't run in that cell, and its energies at those charges are given the same changes. A still larger cell might move a level by up to as much again, either way. Any other charge takes the change of the nearest one that was repeated.", "As the Fermi level rises through the gap, the defect's charge goes from +1 to 0, then −1. (+1/0) lies 0.30 eV above the valence-band top and 0.58 eV below the conduction-band bottom. (0/−1) lies 0.76 eV above the valence-band top and 0.12 eV below the conduction-band bottom.", "Counting from the valence-band top, the study from r²SCAN+rVV10's energies, in the same gap, has (+1/0) at 0.44 eV; (0/−1) at 0.71 eV.", "At a charge of +1, with two unpaired electrons and 88% of the atoms' spin on one Mo, it has 4 Sb at 2.67 Å, where Ga had 4 Sb at 2.64 Å. At a charge of 0, with three unpaired electrons and 82% of the atoms' spin on one Mo, it has 4 Sb at 2.67 Å, where Ga had 4 Sb at 2.64 Å. At a charge of −1, it has 4 Sb at 2.60 Å, where Ga had 4 Sb at 2.64 Å.", "In HSE06 some of the charge is in a band at a charge of +3, so that state is left out.", "The defect's own relaxation in HSE06 gained 0.01 eV at +1, 0.01 eV at 0, 0.01 eV at −1, 0.01 eV at −2 and 0.01 eV at −3.", "At a charge of +1 the defect can capture an electron from the conduction-band bottom, which frees 0.58 eV. The atoms then move, by 4.5 amu^½ Å in mass-weighted distance, and give 0.16 eV to phonons. By the forces that set off that motion, the phonons' mean energy is 15 meV. Any error in HSE06's gap passes into these energies. This isn't the light of a transition within Mo's own d or f shells, which wasn't calculated. This hybrid's light, as it's calculated here, wasn't checked against measurement. In r²SCAN+rVV10 a larger supercell with four k-points makes the relaxation energy 71% lower. If the defect's level is nearly degenerate, those four can hide a real Jahn–Teller distortion, and that cell's value may itself be too low. Neither cell's value is known to be right. This capture's own is the first cell's, so it and the distance, Huang–Rhys factor, barrier and emission that go with it can't be trusted. The zero-phonon line doesn't depend on it.", "Where Mo has a partly filled d or f shell, its levels are less sure, since its starting structures and spins come from semilocal functionals, and a hybrid too can misplace such a shell."], "on DD-RSH-CAM": ["Our DFT code then relaxed the perfect cell and eleven of the defect's structures in DD-RSH-CAM, on the same lattice but without dispersion forces. The perfect cell's atoms hardly moved. The valence-band top is the perfect cell's highest level, moved by DD-RSH-CAM's step from its k-point to the true top, and the gap of 1.0 eV is DD-RSH-CAM's by our DFT code. DD-RSH-CAM's share of exact exchange falls from 100% at short range to 7% at long range, which is the inverse of the crystal's electronic permittivity, and is half way between at 0.4 Å.", "At each structure's end our DFT code searched for a lower electronic state, with the net spin free. The atoms were held in that search, so it can miss a state that is lower only once they have moved. At a charge of −1 the state that counts is that search's, with four unpaired electrons, and lies 0.23 eV below the state with no net spin from which the search began, which is part of its gain on relaxing.", "At a charge of −1 the defect was also relaxed from the structure and spin that it has in HSE06, which gave no clearly lower state that it holds tightly.", "With r²SCAN+rVV10, VASP also relaxed the states that are stable or nearly so in a larger supercell, of 128 atoms whose images lie 17.3 Å apart, and corrected them likewise. That changed their energies by +0.05 eV at +1, +0.17 eV at 0, +0.02 eV at −1 and +0.09 eV at −2. In that cell they and the perfect crystal were last relaxed with four k-points in place of one, which by itself changed their energies by up to 0.09 eV. But at −2 the run with four can't be used, as it didn't finish, moved the far atoms too or brought one of the defect's levels into a band. So the energy there is less sure, and takes that change from the nearest charge that has its own. DD-RSH-CAM wasn't run in that cell, and its energies at those charges are given the same changes. A still larger cell might move a level by up to as much again, either way. Any other charge takes the change of the nearest one that was repeated. But the hybrid's state takes +0.14 eV at −1 instead, which is r²SCAN+rVV10's change for another of its structures or spins.", "As the Fermi level rises through the gap, the defect's charge goes from +1 to 0, then −1. (+1/0) lies 0.29 eV above the valence-band top and 0.73 eV below the conduction-band bottom. (0/−1) lies 0.74 eV above the valence-band top and 0.27 eV below the conduction-band bottom.", "Counting from the valence-band top, the study from r²SCAN+rVV10's energies, in HSE06's gap of 0.9 eV, has (+1/0) at 0.44 eV; (0/−1) at 0.71 eV. That puts (+1/0) 0.44 eV and (0/−1) 0.17 eV below HSE06's conduction-band bottom.", "At a charge of +1, with two unpaired electrons and 87% of the atoms' spin on one Mo, it has 4 Sb at 2.66 Å, where Ga had 4 Sb at 2.64 Å. At a charge of 0, with three unpaired electrons and 85% of the atoms' spin on one Mo, it has 4 Sb at 2.67 Å, where Ga had 4 Sb at 2.64 Å. At a charge of −1, with four unpaired electrons and 77% of the atoms' spin on one Mo, it has 4 Sb at 2.67 to 2.70 Å, where Ga had 4 Sb at 2.64 Å.", "In DD-RSH-CAM some of the charge is in a band at a charge of +3, so that state is left out.", "The defect's own relaxation in DD-RSH-CAM gained 0.01 eV at +1, 0.01 eV at 0, 0.24 eV at −1, 0.01 eV at −2 and 0.02 eV at −3.", "At a charge of +1 the defect can capture an electron from the conduction-band bottom, which frees 0.73 eV. The atoms then move, by 4.9 amu^½ Å in mass-weighted distance, and give 0.16 eV to phonons. By the forces that set off that motion, the phonons' mean energy is 15 meV. Any error in DD-RSH-CAM's gap passes into these energies. This isn't the light of a transition within Mo's own d or f shells, which wasn't calculated. This hybrid's light, as it's calculated here, wasn't checked against measurement. In r²SCAN+rVV10 a larger supercell with four k-points makes the relaxation energy 71% lower. If the defect's level is nearly degenerate, those four can hide a real Jahn–Teller distortion, and that cell's value may itself be too low. Neither cell's value is known to be right. This capture's own is the first cell's, so it and the distance, Huang–Rhys factor, barrier and emission that go with it can't be trusted. The zero-phonon line doesn't depend on it.", "Where Mo has a partly filled d or f shell, its levels are less sure, since its starting structures and spins come from semilocal functionals, and a hybrid too can misplace such a shell."]}, "run_times": ["HSE06 single point, with a search for lower states, in our DFT code, 2 runs (54 atoms): 175 to 1,155 s each on 8 vCPUs (AMD EPYC, Intel Xeon).", "HSE06 relaxation, with a search for lower states, in our DFT code, 13 runs (54 atoms): 77 to 1,463 s each on 8 vCPUs (AMD EPYC, Intel Xeon).", "HSE06 band edges of the host in our DFT code (2 atoms): 7 s on 16 vCPUs (AMD EPYC).", "DD-RSH-CAM single point, with a search for lower states, in our DFT code, 2 runs (54 atoms): 216 to 429 s each on 8 vCPUs (AMD EPYC).", "DD-RSH-CAM relaxation, with a search for lower states, in our DFT code, 13 runs (54 atoms): 134 to 5,517 s each on 8 vCPUs (AMD EPYC, Intel Xeon).", "DD-RSH-CAM band edges of the host in our DFT code (2 atoms): 6 s on 16 vCPUs (AMD EPYC).", "HSE06 single point of a reference in our DFT code, 2 runs (1 to 4 atoms): 11 to 23 s each on 8 vCPUs (AMD EPYC).", "r²SCAN+rVV10 single point, with a search for lower states, in our DFT code, 4 runs (54 atoms): 95 to 903 s each on 8 vCPUs (AMD EPYC).", "r²SCAN+rVV10 single point of a reference in our DFT code, 2 runs (1 to 4 atoms): 4 s each on 8 vCPUs (AMD EPYC)."]}